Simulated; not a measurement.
{"formula": "K2CdVCl6", "space_group": "Fm-3m", "property": "relaxed structure and formation energy", "method": {"name": "r²SCAN+U+rVV10 (U = 1 eV on V)", "program": "dft", "known_error": "On oxides and halides with a U in our tests, it missed measured formation enthalpies by 0.03 eV per atom and volumes by 2% on average. Its competing phases and elements may have used any of our builds. Put on one zero, their energies agreed within 0.13 meV per atom in nine of ten, but about one magnetic run in fifty ended in another state."}, "notes": ["A learned potential took the relaxation's first steps, and DFT finished it. No distortion of lower symmetry was looked for, except any that an order of spins or orbitals brings, so the crystal may be unstable against one.", "The hull is built from a list of measured and predicted phases of these elements, in the same method. Most of those were relaxed by a learned potential and then loosely by DFT, which in a few left the potential's cell as it was.", "The energies of the metals with a U, and of O₂, F₂ and Cl₂, each have a shift that is fitted to measured formation enthalpies.", "The formation energy is relative to bcc K, hcp Cd, V's fitted energy and Cl₂'s fitted energy.", "Our list of phases has no other structure of this formula, so none was compared.", "Its gap is called direct or indirect in the zone of the magnetic cell, which is twice as large as the crystal's primitive cell and folds its bands.", "In our tests on five chlorides and bromides, the gap in r²SCAN with a U was up to 1.5 eV too narrow.", "r²SCAN+U+rVV10 can choose the wrong magnetic order, or give one to a crystal that really has none."], "structure": {"cell": {"a": 10.097}, "sites": [["K", "8c", 0.25, 0.25, 0.25], ["Cd", "4a", 0, 0, 0], ["V", "4b", 0.5, 0.5, 0.5], ["Cl", "24e", 0.2552, 0, 0]], "relaxed_in": "r²SCAN+U+rVV10 (U = 1 eV on V)", "before_relaxation": {"source": "a calculated one from the Open Quantum Materials Database", "space_group": "Fm-3m", "cell": {"a": 10.144}, "sites": [["K", "8c", 0.25, 0.25, 0.25], ["Cd", "4a", 0, 0, 0], ["V", "4b", 0.5, 0.5, 0.5], ["Cl", "24e", 0.2572, 0, 0]]}}, "values": {"formation_energy_eV_per_atom": -1.766, "energy_above_hull_meV_per_atom": 58, "band_gap_eV": 2.04, "gap_is_direct": true, "least_direct_gap_eV": 2.04, "density_g_per_cm3": 2.93, "volume_Å3_per_atom": 25.73, "magnetic_order": "antiferromagnetic", "kind_of_order_is_decided_in_this_method": true, "net_moment_μB_per_formula_unit": 0.0, "dimensions_of_bonding": 3, "is_polar": false, "nearest_neighbours_Å": {"V–Cl": 2.47, "Cd–Cl": 2.58, "K–Cl": 3.57}, "neighbours": {"K": "12 Cl at 3.57 Å [KCl₁₂ cuboctahedron]", "Cd": "6 Cl at 2.58 Å [CdCl₆ octahedron]", "V": "6 Cl at 2.47 Å [VCl₆ octahedron]", "Cl": "1 V at 2.47 Å, 1 Cd at 2.58 Å (V–Cl–Cd 180°) and 4 K at 3.57 Å"}, "lowest_mixture_of_other_formulas": [{"formula": "KCdCl3", "space_group": "Pnma", "share_of_atoms": 0.5, "formation_energy_eV_per_atom": -1.751, "structure_is_from": "the Materials Project"}, {"formula": "KVCl3", "space_group": "Pnma", "share_of_atoms": 0.5, "formation_energy_eV_per_atom": -1.897, "structure_is_by_analogy": true}], "energy_above_that_mixture_meV_per_atom": 58}, "notes_on_the_results": {"notes": ["Through its 6 Cl, Cd shares corners with 6 V. Through its 6 Cl, V shares corners with 6 Cd. That count leaves out K.", "The spins lie 7.1 Å or more apart and hardly couple, so they would be paramagnetic at all but the lowest temperatures.", "Occupations of the d shells' natural orbitals, out of 1 for each spin, with U = 1 eV on V: V, majority 0.99 × 3, 0.15 × 2 and minority 0.12 × 2, 0.04 × 3."]}, "run_times": {"relaxation_and_ground_state": ["The learned potential PET-OMat, first guess at the structure, which DFT may not use (10 atoms): 7 s on 4 vCPUs (Intel Xeon).", "r²SCAN+U+rVV10 single point, 5 runs (spin-polarised): from 8 s (10 atoms, 3×3×3 k-mesh, light settings) to 20 s (20 atoms, 16 k-points, light settings) on 4 vCPUs (Intel Xeon), summing to 73 s.", "r²SCAN+U+rVV10 relaxation, 3 runs (spin-polarised): from 11 s (10 atoms, 6×6×6 k-mesh, 2 steps) to 26 s (20 atoms, 108 k-points, 2 steps) on 16 vCPUs (Intel Xeon), summing to 49 s.", "r²SCAN+U+rVV10 single point (10 atoms, 3×3×3 k-mesh, light settings): 19 s on 4 vCPUs (Intel Xeon).", "r²SCAN+U+rVV10 single point with band energies, 2 runs (20 atoms, 108 k-points, spin-polarised): 11 s (bands at 3 k-points) and 29 s (bands at 29 k-points) on 16 vCPUs (Intel Xeon).", "Together these used 30 vCPU-minutes."]}}